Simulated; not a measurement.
{"material": "R-3m PtCoO₂(01-12) on P-3m1 HfTe₂(0001)", "family": "joints between two conductors", "design": {"substrate": "HfTe2", "film": "PtCoO2", "fit": 1}, "method": "One abrupt interface between two stoichiometric slabs in vacuum, at 0 K, with the film strained to the substrate. Indices are on the axes of each space group's standard setting. Each crystal was relaxed beforehand in r²SCAN+rVV10 in VASP. The learned potential PET-MAD ranked its faces and endings, and with D3 chose the arrangement, and but for magnetic metals and some other magnets set the film's thinning and inner displacements and each slab's far face, which DFT holds as they are. r²SCAN+rVV10 in our DFT code (PAW, 480 eV, dipole correction) relaxed up to 6 Å on each side of the interface, and the same atoms of each slab alone, for up to three pairs of endings. The values are those of the pair with the highest work of separation less the cost of its two cuts, which is the potential's less what the bare slabs gain in DFT.", "check_against_measurements": {"summary": "The works were compared with published values for 30 pairs. The 6 pairs of solid elements, whose values rest on estimated surface energies, were 0.27 J/m² off (root mean square), but the 24 of a metal on a carbide, nitride or boride, mostly measured as liquid drops and then raised by 28% (the median by which the solid metals' calculated surface energies exceed their liquids' measured surface tensions), were 1.3 J/m² too high on average, and their differences hardly beat predicting none (1.15 against 1.26 J/m²). The work functions of 41 faces, nearly all of elements, were 0.31 eV off, and 0.11 eV too low on average. Works between other compounds, and the distance, are unchecked. About a fifth of the library was added after this comparison: most of its magnets, ordered alloys and semimetals, every crystal of over 24 atoms, and those with Pr, Nd or a noble gas.", "properties": {"work of separation": {"bar": "missed, with an error in a change of 1.18 J/m², against a bar of 0.45 and 1.44 for predicting no change", "least_change_taken_as_resolved": "1.45 J/m²"}, "contact potential": {"bar": "missed, with an error in a change of 0.41 eV, against a bar of 0.30 and 0.82 for predicting no change", "least_change_taken_as_resolved": "0.45 eV"}}}, "warnings": ["Nothing tests how far the two crystals would react in time, or whether this interface could be grown. Other faces, endings or oxygen contents can give very different values."], "caution": "Some of these results are doubtful; see the notes after them.", "substrate": {"formula": "HfTe2", "space_group": "P-3m1", "lattice_lengths_A": [3.964, 3.964, 6.768], "face": "(0001)", "cells_in_the_ending": 1, "outer_planes_before_relaxing": "Te, Hf at 1.7 Å", "on_the_relaxed_bare_face": "each element's outermost atom lies at a depth of 0.0 Å for Te and 1.8 Å for Hf", "bare_work_function_eV": 4.85}, "film": {"formula": "PtCoO2", "space_group": "R-3m", "lattice_lengths_A": [2.815, 2.815, 17.819], "face": "(01-12)", "cells_in_the_ending": 1, "outer_planes_before_relaxing": "O, PtCo at 0.5 Å, O at 1.1 Å, O at 2.4 Å", "on_the_relaxed_bare_face": "each element's outermost atom lies at a depth of 0.0 Å for O, 0.5 Å for Co and 0.5 Å for Pt", "note": "The lattice lengths are the unstrained crystal's, and the bare levels the strained film's.", "bare_work_function_eV": 4.95}, "fit": "6 cells of PtCoO₂(01-12) on 8 of HfTe₂(0001), with [20-2-1] along [1-100], in 108.9 Å² and 168 atoms; the film is strained by +3.5% and +1.1% in the plane and −1.6% along its normal", "values": {"work_of_separation_J_per_m2": 0.56, "shortest_distance_across_A": 2.76, "contact_potential_eV": 0.09}, "standard_errors": {}, "definitions": {"work_of_separation_J_per_m2": "The energy to part the interface into two relaxed slabs, with the film still strained.", "shortest_distance_across_A": "The shortest distance between an atom of the substrate and one of the film.", "contact_potential_eV": "The film's work function less the substrate's, on the bare faces that join."}, "search": ["the learned potential PET-MAD, with D3's dispersion, relaxed 32 placings, and has a work of separation of 0.63 J/m² for this one", "HfTe₂ ends, before relaxing and in one cell of its face, in Te, Hf at 1.7 Å", "PtCoO₂ ends, before relaxing and in one cell of its face, in O, PtCo at 0.5 Å, O at 1.1 Å, O at 2.4 Å"], "other_endings": [], "bonding": "shortest distance across 2.76 Å (O–Te, the film's atom first); contacts within 1.17 times their covalent radii and 0.7 Å of both atoms' shortest: Co–Te 2.8 per nm² at 2.93–2.98 Å, Pt–Te 3.7 per nm² at 3.01–3.14 Å", "structure": {"cell_A": [[0.0, 6.866, 0.0], [-15.856, 0.0, 0.0], [0.0, 0.0, 35.84]], "symbols": "Te Hf Te Te Hf Te Te Hf Te Te Hf Te Te Hf Te Te Hf Te Te Hf Te Te Hf Te Te Hf Te Te Hf Te Te Hf Te Te Hf Te Te Hf Te Te Hf Te Te Hf Te Te Hf Te O Co Pt O O Co Pt O O Co Pt O O Co Pt O O Co Pt O O Co Pt O O Co Pt O O Co Pt O O Co Pt O O Co Pt O O Co Pt O O Co Pt O O Co Pt O O Co Pt O O Co Pt O O Co Pt O O Co Pt O O Co Pt O O Co Pt O O Co Pt O O Co Pt O O Co Pt O O Co Pt O O Co Pt O O Co Pt O O Co Pt O O Co Pt O O Co Pt O O Co Pt O O Co Pt O", "substrate_atoms": 48, "positions_from_the_learned_potential_A": [[-9.91, 1.14, 6.6], [-11.9, 6.86, 8.35], [-11.9, 2.29, 10.1], [-9.94, 1.17, 13.37], [-11.91, 6.86, 15.13], [-11.88, 2.29, 16.77], [-11.9, 4.57, 6.6], [-13.88, 3.42, 8.35], [-13.88, 5.72, 10.1], [-11.87, 4.59, 13.37], [-13.85, 3.42, 15.08], [-13.89, 5.66, 16.94], [-5.95, 1.14, 6.6], [-7.93, 6.86, 8.35], [-7.93, 2.29, 10.1], [-5.95, 1.14, 13.38], [-7.98, 0.06, 15.1], [-7.93, 2.33, 16.94], [-7.93, 4.57, 6.6], [-9.91, 3.42, 8.35], [-9.91, 5.72, 10.1], [-7.94, 4.6, 13.37], [-9.89, 3.46, 15.12], [-9.93, 5.77, 16.93], [-1.99, 1.14, 6.6], [-3.97, 6.86, 8.35], [-3.97, 2.29, 10.1], [-2.01, 1.18, 13.45], [-4.0, 6.86, 15.16], [-4.03, 2.25, 17.0], [-3.97, 4.57, 6.6], [-5.95, 3.42, 8.35], [-5.95, 5.72, 10.1], [-3.93, 4.55, 13.48], [-6.0, 3.41, 15.12], [-6.08, 5.7, 16.82], [-13.88, 1.14, 6.6], [-0.0, 6.86, 8.35], [-0.0, 2.29, 10.1], [-13.85, 1.13, 13.33], [-15.8, 6.82, 15.04], [-15.75, 2.19, 16.89], [-0.0, 4.57, 6.6], [-1.99, 3.42, 8.35], [-1.99, 5.72, 10.1], [-0.05, 4.51, 13.4], [-1.97, 3.41, 15.28], [-1.93, 5.84, 16.84], [-4.59, 0.13, 29.24], [-2.82, 0.57, 28.79], [-5.4, 5.27, 28.75], [-3.63, 2.3, 28.41], [-2.96, 0.24, 26.99], [-3.81, 1.89, 26.54], [-3.81, 5.31, 26.49], [-2.02, 2.38, 26.05], [-4.01, 1.44, 24.71], [-2.22, 1.93, 24.23], [-4.86, 6.51, 24.23], [-3.06, 3.57, 23.77], [-2.4, 1.5, 22.42], [-3.25, 3.14, 21.95], [-3.25, 6.58, 21.98], [-4.11, 4.78, 21.52], [-3.43, 2.71, 20.12], [-4.25, 4.41, 19.73], [-4.27, 0.92, 19.72], [-5.06, 6.03, 19.32], [-7.23, 1.28, 29.24], [-5.47, 1.71, 28.79], [-8.05, 6.41, 28.75], [-6.27, 3.44, 28.41], [-5.61, 1.39, 26.99], [-6.46, 3.03, 26.54], [-6.46, 6.46, 26.49], [-4.66, 3.52, 26.05], [-6.65, 2.58, 24.71], [-4.86, 3.08, 24.23], [-7.5, 0.79, 24.23], [-5.71, 4.72, 23.75], [-5.05, 2.64, 22.42], [-5.91, 4.28, 21.92], [-5.91, 0.85, 21.95], [-6.76, 5.91, 21.46], [-6.07, 3.85, 20.06], [-6.87, 5.57, 19.64], [-6.95, 2.02, 19.67], [-7.75, 0.27, 19.23], [-9.87, 2.42, 29.24], [-8.11, 2.86, 28.79], [-10.69, 0.69, 28.75], [-8.91, 4.59, 28.41], [-8.25, 2.53, 26.99], [-9.1, 4.17, 26.54], [-9.1, 0.74, 26.49], [-7.31, 4.67, 26.05], [-9.29, 3.73, 24.71], [-7.5, 4.22, 24.23], [-10.14, 1.93, 24.23], [-8.35, 5.86, 23.74], [-7.69, 3.78, 22.41], [-8.54, 5.42, 21.91], [-8.54, 1.98, 21.96], [-9.39, 0.2, 21.45], [-8.71, 4.99, 20.06], [-9.54, 6.68, 19.62], [-9.6, 3.18, 19.71], [-10.42, 1.45, 19.25], [-12.52, 3.57, 29.24], [-10.75, 4.0, 28.79], [-13.33, 1.84, 28.75], [-11.56, 5.73, 28.41], [-10.89, 3.68, 26.99], [-11.74, 5.32, 26.54], [-11.74, 1.88, 26.49], [-9.95, 5.81, 26.05], [-11.93, 4.87, 24.71], [-10.14, 5.37, 24.23], [-12.79, 3.08, 24.23], [-10.99, 0.14, 23.75], [-10.33, 4.93, 22.41], [-11.18, 6.57, 21.92], [-11.18, 3.14, 21.97], [-12.03, 1.34, 21.48], [-11.37, 6.16, 20.06], [-12.18, 1.02, 19.68], [-12.23, 4.35, 19.74], [-13.07, 2.62, 19.29], [-15.16, 4.71, 29.24], [-13.39, 5.15, 28.79], [-0.12, 2.98, 28.75], [-14.2, 0.01, 28.41], [-13.53, 4.82, 26.99], [-14.38, 6.46, 26.54], [-14.38, 3.02, 26.49], [-12.59, 0.09, 26.05], [-14.58, 6.02, 24.71], [-12.79, 6.51, 24.23], [-15.43, 4.22, 24.23], [-13.64, 1.29, 23.75], [-12.98, 6.08, 22.41], [-13.83, 0.86, 21.92], [-13.84, 4.29, 21.97], [-14.68, 2.49, 21.46], [-14.01, 0.46, 20.06], [-14.85, 2.17, 19.64], [-14.87, 5.52, 19.67], [-15.73, 3.78, 19.27], [-1.95, 5.86, 29.24], [-0.18, 6.29, 28.79], [-2.76, 4.13, 28.75], [-0.99, 1.16, 28.41], [-0.32, 5.97, 26.99], [-1.17, 0.74, 26.54], [-1.17, 4.17, 26.49], [-15.23, 1.23, 26.05], [-1.36, 0.3, 24.71], [-15.43, 0.79, 24.23], [-2.21, 5.37, 24.23], [-0.42, 2.43, 23.75], [-15.61, 0.36, 22.41], [-0.61, 1.99, 21.93], [-0.59, 5.43, 21.96], [-1.45, 3.63, 21.51], [-0.8, 1.56, 20.07], [-1.61, 3.28, 19.72], [-1.67, 6.6, 19.7], [-2.5, 4.84, 19.34]], "relaxed_positions_A": [[-9.91, 1.14, 6.6], [-11.9, 6.86, 8.35], [-11.9, 2.29, 10.1], [-9.93, 1.17, 13.33], [-11.9, 6.87, 15.08], [-11.86, 2.29, 16.72], [-11.9, 4.57, 6.6], [-13.88, 3.42, 8.35], [-13.88, 5.72, 10.1], [-11.86, 4.6, 13.34], [-13.85, 3.43, 15.06], [-13.87, 5.67, 16.88], [-5.95, 1.14, 6.6], [-7.93, 6.86, 8.35], [-7.93, 2.29, 10.1], [-5.93, 1.13, 13.35], [-7.96, 0.06, 15.05], [-7.91, 2.32, 16.87], [-7.93, 4.57, 6.6], [-9.91, 3.42, 8.35], [-9.91, 5.72, 10.1], [-7.93, 4.61, 13.33], [-9.88, 3.46, 15.08], [-9.92, 5.76, 16.88], [-1.99, 1.14, 6.6], [-3.97, 6.86, 8.35], [-3.97, 2.29, 10.1], [-1.99, 1.19, 13.41], [-3.97, 6.86, 15.14], [-4.0, 2.25, 16.94], [-3.97, 4.57, 6.6], [-5.95, 3.42, 8.35], [-5.95, 5.72, 10.1], [-3.93, 4.57, 13.43], [-5.97, 3.41, 15.07], [-6.08, 5.68, 16.78], [-13.88, 1.14, 6.6], [-0.0, 6.86, 8.35], [-0.0, 2.29, 10.1], [-13.86, 1.14, 13.3], [-15.8, 6.82, 15.0], [-15.74, 2.17, 16.85], [-0.0, 4.57, 6.6], [-1.99, 3.42, 8.35], [-1.99, 5.72, 10.1], [-0.03, 4.51, 13.36], [-1.97, 3.44, 15.22], [-1.91, 5.81, 16.8], [-4.6, 0.13, 29.28], [-2.83, 0.57, 28.83], [-5.41, 5.27, 28.78], [-3.64, 2.3, 28.44], [-2.97, 0.24, 27.02], [-3.82, 1.88, 26.58], [-3.82, 5.31, 26.52], [-2.03, 2.37, 26.08], [-4.01, 1.44, 24.75], [-2.22, 1.93, 24.26], [-4.87, 6.51, 24.27], [-3.07, 3.58, 23.8], [-2.41, 1.49, 22.45], [-3.26, 3.14, 21.98], [-3.26, 6.57, 22.01], [-4.11, 4.78, 21.54], [-3.43, 2.72, 20.16], [-4.25, 4.42, 19.75], [-4.28, 0.91, 19.77], [-5.06, 6.02, 19.32], [-7.24, 1.27, 29.28], [-5.47, 1.71, 28.83], [-8.05, 6.41, 28.78], [-6.28, 3.44, 28.44], [-5.61, 1.38, 27.02], [-6.46, 3.03, 26.58], [-6.46, 6.45, 26.52], [-4.67, 3.52, 26.08], [-6.66, 2.58, 24.75], [-4.87, 3.07, 24.26], [-7.51, 0.78, 24.27], [-5.71, 4.72, 23.79], [-5.07, 2.63, 22.45], [-5.91, 4.28, 21.95], [-5.92, 0.85, 21.98], [-6.75, 5.93, 21.48], [-6.08, 3.86, 20.1], [-6.87, 5.58, 19.65], [-6.96, 2.03, 19.71], [-7.76, 0.28, 19.23], [-9.88, 2.42, 29.28], [-8.12, 2.85, 28.83], [-10.7, 0.69, 28.78], [-8.92, 4.58, 28.44], [-8.26, 2.53, 27.02], [-9.11, 4.17, 26.58], [-9.11, 0.73, 26.52], [-7.31, 4.66, 26.08], [-9.3, 3.73, 24.75], [-7.51, 4.22, 24.26], [-10.15, 1.93, 24.27], [-8.35, 5.87, 23.78], [-7.7, 3.77, 22.44], [-8.54, 5.42, 21.93], [-8.54, 1.98, 21.99], [-9.39, 0.2, 21.47], [-8.71, 5.0, 20.09], [-9.54, 6.69, 19.64], [-9.6, 3.18, 19.74], [-10.42, 1.44, 19.25], [-12.53, 3.56, 29.28], [-10.76, 4.0, 28.83], [-13.34, 1.83, 28.78], [-11.56, 5.73, 28.44], [-10.9, 3.67, 27.02], [-11.75, 5.32, 26.58], [-11.75, 1.88, 26.52], [-9.96, 5.81, 26.08], [-11.94, 4.87, 24.75], [-10.15, 5.36, 24.26], [-12.79, 3.07, 24.27], [-11.0, 0.14, 23.78], [-10.34, 4.92, 22.44], [-11.18, 6.57, 21.94], [-11.19, 3.13, 21.99], [-12.03, 1.35, 21.5], [-11.37, 6.16, 20.1], [-12.19, 1.02, 19.69], [-12.24, 4.34, 19.76], [-13.08, 2.61, 19.28], [-15.17, 4.71, 29.28], [-13.4, 5.14, 28.83], [-0.13, 2.98, 28.78], [-14.21, 0.01, 28.44], [-13.54, 4.82, 27.02], [-14.39, 6.46, 26.58], [-14.39, 3.02, 26.52], [-12.6, 0.09, 26.08], [-14.59, 6.01, 24.75], [-12.79, 6.51, 24.26], [-15.44, 4.22, 24.27], [-13.64, 1.29, 23.78], [-12.99, 6.07, 22.44], [-13.83, 0.86, 21.94], [-13.84, 4.28, 22.0], [-14.68, 2.5, 21.49], [-14.02, 0.46, 20.1], [-14.85, 2.17, 19.66], [-14.88, 5.5, 19.73], [-15.74, 3.78, 19.28], [-1.95, 5.85, 29.28], [-0.19, 6.29, 28.83], [-2.77, 4.12, 28.78], [-0.99, 1.15, 28.44], [-0.33, 5.96, 27.02], [-1.18, 0.74, 26.58], [-1.18, 4.17, 26.52], [-15.24, 1.23, 26.08], [-1.37, 0.29, 24.75], [-15.44, 0.79, 24.26], [-2.22, 5.36, 24.27], [-0.42, 2.43, 23.79], [-15.62, 0.35, 22.44], [-0.61, 1.99, 21.95], [-0.6, 5.43, 22.0], [-1.46, 3.64, 21.53], [-0.81, 1.58, 20.11], [-1.62, 3.29, 19.74], [-1.68, 6.61, 19.75], [-2.51, 4.85, 19.34]], "largest_force_eV_per_A": 0.015}, "notes_on_the_results": {"warnings": ["HfTe₂ has few states at its Fermi level, which its faces, strain or doping can therefore move, and it's calculated without spin–orbit coupling."]}, "run_times": ["structure search with the learned potential PET-MAD and D3 (168 atoms): 377 s on 16 vCPUs (AMD EPYC).", "r²SCAN+rVV10 relaxation of a slab in our DFT code, 3 runs (48 to 168 atoms): 28 to 576 s each on 16 vCPUs (AMD EPYC).", "r²SCAN+rVV10 single point of a slab in our DFT code, 2 runs (120 to 168 atoms): 117 to 522 s each on 60 vCPUs (AMD EPYC, Intel Xeon).", "r²SCAN+rVV10 single point of a slab in our DFT code (48 atoms): 216 s on 16 vCPUs (AMD EPYC)."]}